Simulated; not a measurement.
{"formula": "WMnCoIr", "space_group": "Pmmm", "property": "relaxed structure and formation energy", "method": {"name": "r²SCAN", "program": "dft", "known_error": "On magnetic metals in our tests, it missed measured formation enthalpies by 0.08 eV per atom and volumes by 2% on average. Its competing phases and elements may have used any of our builds. Put on one zero, their energies agreed within 0.13 meV per atom in nine of ten, but about one magnetic run in fifty ended in another state."}, "notes": ["A learned potential took the relaxation's first steps, and DFT finished it. No distortion of lower symmetry was looked for, except any that an order of spins or orbitals brings, so the crystal may be unstable against one.", "The values with spin–orbit coupling rest on a further run, with no atom moved and the spins started along c. All the others leave it out.", "The hull is built from a list of measured and predicted phases of these elements, in the same method. Most of those were relaxed by a learned potential and then loosely by DFT, which in a few left the potential's cell as it was.", "In our tests the cohesive energies of 22 transition metals missed by 0.4 eV per atom on average, and a compound carries its elements' errors in proportion.", "The states at the Fermi level are averaged over about 0.1 eV.", "Our list of phases has no other structure of this formula, so none was compared.", "r²SCAN puts the magnetic metals Cr, Fe and Co too low in energy beside many of their compounds, so one that has been made can seem unstable, most of all where that element is among its competing phases. In our tests, the formation energies of CoSb, Co₂P, Zr₂Co, HfCo₂, FeGe, FeSi and Cr₃Si lay about 0.1 to 0.2 eV per atom above measured ones, but those of Pt's alloys with Cr or Fe (CrPt₃, FePt, FePt₃ and Fe₃Pt) lay about as far below.", "r²SCAN can give a metal moments that are too large, or that the real one lacks, and can choose the wrong order."], "values": {"formation_energy_eV_per_atom": -0.099, "energy_above_hull_meV_per_atom": 151, "cohesive_energy_eV_per_atom": 5.86, "band_gap_eV": 0.0, "states_at_fermi_level_per_eV_per_atom": 0.45, "unenhanced_sommerfeld_coefficient_mJ_per_K2_per_mol_of_atoms": 1.07, "density_g_per_cm3": 15.48, "volume_Å3_per_atom": 13.14, "magnetic_order": "ferrimagnetic", "kind_of_order_is_decided_in_this_method": true, "net_moment_μB_per_formula_unit": 0.9, "formation_energy_with_spin_orbit_eV_per_atom": -0.097, "band_gap_with_spin_orbit_eV": 0.0, "states_at_fermi_level_with_spin_orbit_per_eV_per_atom": 0.47, "dimensions_of_bonding": 3, "is_polar": false, "nearest_neighbours_Å": {"Co–Ir": 2.63, "W–Mn": 2.63}, "neighbours": {"W": "4 Mn at 2.63 Å, 4 Co at 2.64 Å and 4 Ir at 2.68 Å [cuboctahedron]", "Mn": "4 W at 2.63 Å, 4 Ir at 2.64 Å and 4 Co at 2.68 Å [cuboctahedron]", "Co": "4 Ir at 2.63 Å, 4 W at 2.64 Å and 4 Mn at 2.68 Å [cuboctahedron]", "Ir": "4 Co at 2.63 Å, 4 Mn at 2.64 Å and 4 W at 2.68 Å [cuboctahedron]"}, "shortest_distances_of_other_pairs_Å": {"W–W": 3.66, "Mn–Mn": 3.66, "Co–Co": 3.66, "Ir–Ir": 3.66}, "lowest_mixture_of_other_formulas": [{"formula": "MnCo2", "space_group": "Cmmm", "share_of_atoms": 0.375, "formation_energy_eV_per_atom": -0.151, "structure_is_from": "our own calculations"}, {"formula": "MnIr", "space_group": "P4/mmm", "share_of_atoms": 0.25, "formation_energy_eV_per_atom": -0.471, "structure_is_by_analogy": true}, {"formula": "WIr", "space_group": "Pmma", "share_of_atoms": 0.25, "formation_energy_eV_per_atom": -0.301, "structure_is_from": "the Materials Project"}, {"formula": "W", "share_of_atoms": 0.125}], "energy_above_that_mixture_meV_per_atom": 151}, "structure": {"cell": {"a": 3.663, "b": 3.786, "c": 3.789}, "sites": [["W", "1a", 0, 0, 0], ["Mn", "1f", 0.5, 0.5, 0], ["Co", "1d", 0.5, 0, 0.5], ["Ir", "1g", 0, 0.5, 0.5]], "relaxed_in": "r²SCAN", "before_relaxation": {"source": "a calculated one from the Alexandria database", "space_group": "Pmmm", "cell": {"a": 3.678, "b": 3.766, "c": 3.778}, "sites": [["W", "1a", 0, 0, 0], ["Mn", "1f", 0.5, 0.5, 0], ["Co", "1d", 0.5, 0, 0.5], ["Ir", "1g", 0, 0.5, 0.5]]}}, "notes_on_the_results": {"notes": ["The formation energy is relative to bcc W, antiferromagnetic δ-Mn (lower in r²SCAN than its usual form), ferromagnetic fcc Co (lower in r²SCAN than its usual form) and fcc Ir."]}, "run_times": {"relaxation_and_ground_state": ["The learned potential PET-OMat, first guess at the structure, which DFT may not use (4 atoms): 13 s on 4 vCPUs (AMD EPYC).", "r²SCAN single point (4 atoms, 200 k-points, spin-polarised): 66 s on 4 vCPUs (AMD EPYC).", "r²SCAN relaxation, 4 runs (spin-polarised): from 10 s (4 atoms, 686 k-points, 6 steps) to 26 s (8 atoms, 900 k-points, 4 steps) on 16 vCPUs (AMD EPYC), summing to 74 s.", "r²SCAN single point, 13 runs (light settings): from 8 s (4 atoms, 896 k-points) to 36 s (8 atoms, 448 k-points, spin-polarised) on 4 vCPUs (AMD EPYC), summing to 4.2 min.", "r²SCAN single point, 4 runs (spin-polarised): from 10 s (8 atoms, 432 k-points, light settings) to 18 s (16 atoms, 216 k-points, light settings) on 16 vCPUs (AMD EPYC), summing to 59 s.", "r²SCAN single point with band energies (4 atoms, 4,056 k-points, bands at 615 k-points, spin-polarised): 17 s on 16 vCPUs (AMD EPYC).", "r²SCAN single point with density of states (4 atoms, 2,662 k-points, spin-polarised): 16 s on 16 vCPUs (AMD EPYC).", "r²SCAN+SOC single point with density of states (4 atoms, 2,662 k-points): 34 s on 16 vCPUs (AMD EPYC).", "Together these used 75 vCPU-minutes."]}}